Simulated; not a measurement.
{"formula": "BeCl2", "space_group": "Ibam", "property": "Seebeck coefficient against doping and temperature", "of": {"carriers": "holes"}, "method": {"name": "Boltzmann equation at a constant relaxation time, on HSE06's bands with spin–orbit coupling, as our own script fitted them to its levels and r²SCAN's", "program": "The DFT code and BoltzTraP2 26.3.1", "known_error": "In our only tests with gaps over 1 eV in r²SCAN, on three oxides and TiCoSb, whose gaps reach 2.2 eV, it fell short of all 14 measured coefficients, typically by a third."}, "notes": ["BoltzTraP2 interpolated the bands from 178 k-points that symmetry leaves distinct, and misses further points near the edges by about 1 meV.", "Each mass is that of one parabolic band with as many holes and the same conductivity or Seebeck coefficient.", "The values without an axis are for grains of all orientations side by side.", "While one sign of carrier conducts, the coefficient depends on how the relaxation time changes with energy, and not on its length. The second set of values has scattering in proportion to the density of states, which in doped crystals missed measurements by more, nearly always falling short, and sometimes had the wrong sign.", "Doping only moves the Fermi level in the static crystal's bands, which is crude at 10²¹ per cm³. Phonon drag and polarons are left out, and whether the crystal can be so doped or so heated isn't calculated.", "The remaining notes are on the crystal's structure and ground state.", "A real form can lie above another if it is made at high pressure or temperature. DFT can also misrank two forms, as r²SCAN puts rutile above anatase, and hcp Co above bcc.", "The gap of a halide in r²SCAN+rVV10 is typically 25 to 35% too narrow, by our tests."], "caution": "Some of these results are doubtful; see the notes after them.", "values": {"net_doping_per_cm3": [1e+18, 1e+19, 1e+20, 1e+21], "seebeck_coefficient_microvolt_per_K": {"300 K": [709, 510, 314, 127], "600 K": [783, 584, 386, 193], "900 K": [824, 626, 428, 232]}, "seebeck_coefficient_with_scattering_by_density_of_states_microvolt_per_K": {"300 K": [676, 478, 284, 108], "600 K": [747, 548, 350, 155], "900 K": [784, 586, 387, 190]}, "seebeck_coefficient_by_axis_microvolt_per_K": {"a": {"300 K": [704, 506, 309, 121], "600 K": [773, 575, 376, 182], "900 K": [813, 615, 417, 221]}, "b": {"300 K": [697, 500, 307, 163], "600 K": [854, 656, 459, 274], "900 K": [898, 700, 502, 304]}, "c": {"300 K": [715, 516, 319, 130], "600 K": [782, 584, 386, 190], "900 K": [820, 621, 423, 226]}}, "conductivity_over_relaxation_time_1e18_per_ohm_m_s": {"300 K": [0.008, 0.08, 0.79, 7.5], "600 K": [0.007, 0.07, 0.7, 6.7], "900 K": [0.006, 0.06, 0.6, 5.7]}, "conductivity_over_relaxation_time_by_axis_1e18_per_ohm_m_s": {"a": {"300 K": [0.012, 0.12, 1.1, 11], "600 K": [0.0097, 0.097, 0.96, 9.0], "900 K": [0.0078, 0.078, 0.78, 7.3]}, "b": {"300 K": [0.0012, 0.012, 0.11, 1.0], "600 K": [0.0014, 0.014, 0.14, 1.5], "900 K": [0.0017, 0.017, 0.17, 1.8]}, "c": {"300 K": [0.011, 0.11, 1.1, 11], "600 K": [0.01, 0.1, 1.0, 9.7], "900 K": [0.0085, 0.085, 0.84, 8.0]}}, "fermi_level_below_the_valence_band_top_eV": {"300 K": [-0.15, -0.09, -0.03, 0.05], "600 K": [-0.36, -0.24, -0.12, 0.02], "900 K": [-0.58, -0.4, -0.22, -0.03]}, "conductivity_mass_in_electron_masses": {"300 K": [3.5, 3.5, 3.6, 3.8], "600 K": [4.0, 4.0, 4.0, 4.2], "900 K": [4.7, 4.7, 4.7, 5.0]}, "seebeck_mass_in_electron_masses": {"300 K": [5.3, 5.3, 5.3, 4.9], "600 K": [4.7, 4.7, 4.7, 4.5], "900 K": [4.3, 4.3, 4.3, 4.2]}, "highest_power_factor_over_relaxation_time_1e10_W_per_m_K2_s": {"300 K": 13, "600 K": 25, "900 K": 31}, "doping_at_that_power_factor_per_cm3": {"300 K": 6e+20, "600 K": 1e+21, "900 K": 1e+21}, "seebeck_coefficient_at_that_power_factor_microvolt_per_K": {"300 K": 162, "600 K": 193, "900 K": 232}, "gap_of_these_bands_eV": 7.85}, "structure": {"cell": {"a": 5.155, "b": 9.693, "c": 5.204}, "sites": [["Be", "4a", 0, 0, 0.25], ["Cl", "8j", 0.2129, 0.1135, 0]], "relaxed_in": "r²SCAN+rVV10", "starting_structure": "a measured one from the Crystallography Open Database"}, "ground_state": {"method": "r²SCAN+rVV10", "program": "dft", "energy_above_hull_meV_per_atom": 16, "magnetic_order": "none"}, "notes_on_the_results": {"notes": ["The bands are r²SCAN's, corrected by a fit to HSE06's own levels at 61 k-points. Near the edges the fit misses a point that is left out of it by about 2 meV, on average.", "The bands have a gap of 7.85 eV, against a gap of 7.03 eV in r²SCAN with spin–orbit coupling.", "Within 0.3 eV of their top, the valence bands have maxima at a point near k = (0.54, 0.01, 0) (2 valleys), at Γ (one valley, 0.16 eV lower), at a point near k = (0, 0.01, 0.49) (2 valleys, 0.17 eV lower) and at Γ (one valley, 0.24 eV lower). Here k is in the reciprocal axes of the conventional cell. Valleys with a barrier of under 15 meV between them count as one.", "The highest power factor is sought among the dopings of 10¹⁷ to 10²¹ per cm³ that give the coefficient the carriers' own sign, and leave the Fermi level within 0.5 eV of the gap. At 600 and 900 K it is still rising at one of those limits.", "The remaining notes are on the crystal's structure and ground state.", "The crystal lies 16 meV per atom above another structure of this formula, a measured one (COD 1526854) in space group I4_1/acd."]}, "run_times": {"this_property": ["r²SCAN single point, 2 runs (6 atoms): 5 s (75 k-points) and 6 s (300 k-points) on 4 vCPUs (AMD EPYC).", "r²SCAN single point with band energies, 2 runs (6 atoms, 75 k-points): 5 s (bands at 11 k-points) and 6 s (bands at 96 k-points) on 4 vCPUs (AMD EPYC).", "r²SCAN+SOC single point with band energies, 2 runs (6 atoms, 75 k-points): 8 s (bands at 58 k-points) and 11 s (bands at 124 k-points) on 16 vCPUs (AMD EPYC).", "r²SCAN+SOC single point with band energies, 3 runs (6 atoms, 75 k-points): from 8 s (bands at 11 k-points) to 11 s (bands at 25 k-points) on 4 vCPUs (AMD EPYC), summing to 28 s.", "Gaussian-process model of a hybrid's correction to the bands, 3 runs: 1 to 2 s each on 4 vCPUs (AMD EPYC), summing to 4 s.", "HSE06+SOC single point with band energies, 2 runs (6 atoms, 48 k-points, light settings): 33 s (bands at 20 k-points) and 43 s (bands at 28 k-points) on 16 vCPUs (AMD EPYC).", "BoltzTraP2, band interpolation and Boltzmann transport (6 atoms, 9 bands, 178 irreducible k-points): 7 s on 4 vCPUs (AMD EPYC).", "BoltzTraP2, band interpolation and search for valleys (6 atoms, 9 bands, 178 irreducible k-points): 4 s on 4 vCPUs (AMD EPYC).", "Together these used 30 vCPU-minutes."]}}